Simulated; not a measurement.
{"formula": "CaZrV2O8", "space_group": "I-4m2", "property": "point defect", "of": {"defect": "N on O's site", "site": ["O", "8i", 0.1964, 0, 0.6649]}, "method": {"name": "DD-RSH-CAM supercell at one k-point, with the atoms held where r²SCAN left them after a search in PBEsol, and corrected for its size", "program": "VASP 6.6.1, with our DFT code for the band gap and the permittivities, and pydefect 0.10.1 for the correction", "known_error": "Four deep acceptors' levels were 0.4 to 1.2 eV deeper than measured."}, "notes": ["VASP then ran DD-RSH-CAM on six of the defect's structures and on the perfect cell, with the atoms held. Those are the states that were stable in r²SCAN or might become so, and the hybrid hasn't tested any other charge. The valence-band top is the perfect cell's highest level, moved by r²SCAN's step from its k-point to the true top, and the gap of 5.4 eV is DD-RSH-CAM's by our DFT code. DD-RSH-CAM's share of exact exchange falls from 100% at short range to 23% at long range, which is the inverse of the crystal's electronic permittivity, and is half way between at 0.3 Å. Where a band edge is made of d levels whose shell isn't full, DD-RSH-CAM's gap can be far too wide: by 1 to 3 eV in the monoxides from MnO to NiO (Liu et al., 2020, J. Phys.: Condens. Matter 32, 015502). In our tests it is 0.7 eV too wide in TiO₂, whose shell is empty, and in LiCoO₂, whose cobalt has no moment, it is 6.5 eV where HSE06 gives 4.2.", "The remaining notes are on the crystal's structure and ground state.", "In our tests on thirteen oxides of pentavalent V, the gap in r²SCAN was from 13% narrower than the measured one to 30% wider, and more often wider."], "caution": "Some of these results are doubtful; see the notes after them.", "values": {"host_band_gap_eV": 5.35, "stable_charges": [3, 2, 1, 0, -1], "further_charges_may_be_stable": true, "transition_levels": [{"charges": "+3/+2", "above_valence_band_eV": 2.27, "below_conduction_band_eV": 3.08}, {"charges": "+2/+1", "above_valence_band_eV": 2.36, "below_conduction_band_eV": 2.99}, {"charges": "+1/0", "above_valence_band_eV": 2.58, "below_conduction_band_eV": 2.78}, {"charges": "0/-1", "above_valence_band_eV": 2.91, "below_conduction_band_eV": 2.44}]}, "structure": {"cell": {"a": 7.011, "c": 6.143}, "sites": [["Ca", "2a", 0, 0, 0], ["Zr", "2c", 0, 0.5, 0.25], ["V", "2b", 0, 0, 0.5], ["V", "2d", 0, 0.5, 0.75], ["O", "8i", 0.1964, 0, 0.6649], ["O", "8i", 0.3219, 0, 0.0612]], "relaxed_in": "r²SCAN", "starting_structure": "a calculated one from the Materials Project"}, "ground_state": {"method": "r²SCAN", "program": "our DFT code", "energy_above_hull_meV_per_atom": 0, "magnetic_order": "none"}, "notes_on_the_results": {"notes": ["Charges from +3 to −1 were calculated, in a supercell of 72 atoms whose images lie 9.9 Å apart. There, at one mean-value k-point, away from Γ, VASP relaxed 19 defect structures with PBEsol, and then, with r²SCAN, the best at each charge that the defect held. A relaxation stops, often at its first step in the second functional, once it is predicted to gain under 4 meV more in the first or 8 meV in the second, and that gain is counted. One that runs out of steps may have up to 50 meV left. The size correction (after Kumagai and Oba) uses a static permittivity of 13 to 21 by axis. Of two sites it is on the one that is lowest at a charge of −1, by 0.25 eV in PBEsol. Its other charges were started only there, and on another site its levels may differ.", "As the Fermi level rises through the gap, the defect's charge goes from +3 to +2, then +1, then 0, then −1. (+3/+2) lies 2.27 eV above the valence-band top and 3.08 eV below the conduction-band bottom. (+2/+1) lies 2.36 eV above the valence-band top and 2.99 eV below the conduction-band bottom. (+1/0) lies 2.58 eV above the valence-band top and 2.78 eV below the conduction-band bottom. (0/−1) lies 2.91 eV above the valence-band top and 2.44 eV below the conduction-band bottom.", "Counting from the valence-band top, the study from r²SCAN's energies, in HSE06's gap of 4.0 eV, has (+3/+1) at 1.40 eV; (+1/0) at 1.50 eV; (0/−1) at 1.94 eV. That puts (+3/+1) 2.58 eV, (+1/0) 2.48 eV and (0/−1) 2.04 eV below HSE06's conduction-band bottom.", "At a charge of −1, it has 1 V at 1.68 Å and 1 Zr at 2.14 Å, where O had 1 V at 1.71 Å and 1 Zr at 2.19 Å. At a charge of 0, with one unpaired electron and 60% of the atoms' spin on one N, it has 1 V at 1.78 Å and 1 Zr at 2.25 Å, where O had 1 V at 1.71 Å and 1 Zr at 2.19 Å. At a charge of +1, with two unpaired electrons and 56% of the atoms' spin on one N, it has 1 V at 1.90 Å and 1 Zr at 2.29 Å, where O had 1 V at 1.71 Å and 1 Zr at 2.19 Å. At a charge of +2, with one unpaired electron and 81% of the atoms' spin on one N and one O, it has 1 O at 1.31 Å, 1 V at 1.89 Å and 1 Zr at 2.25 Å, where O had 1 V at 1.71 Å and 1 Zr at 2.19 Å, and 2 O atoms have moved 1.3 to 1.5 Å off their sites. At a charge of +3, it has 1 O at 1.25 Å and 1 Zr at 2.29 Å, where O had 1 V at 1.71 Å and 1 Zr at 2.19 Å (of which 1 V is now 1.96 Å away), and one O atom has moved 1.8 Å towards the defect's site.", "At a charge of +3, DD-RSH-CAM leaves a force of 3.2 eV/Å, net of any in the perfect cell, on an atom, so that state might gain up to some tenths of an eV by relaxing.", "No charge more positive than +3 was calculated, though it may reach one, so a level may be missing. Each charge's spin was chosen at a k-point that splits degenerate levels, and in PBEsol unless another came close there, so a higher one may be the true one. Only the nearest neighbours are listed, so longer bonds may be left out.", "The charges +2 and +1 are stable by 0.11 eV at most, which is within this method's error, so they may not all be stable."]}, "run_times": {"this_property": ["Our DFT code, r²SCAN DFPT permittivity and Born charges with their ground state (12 atoms, 5×5×5 k-mesh, further k-points of its own for the field's response): 16 s on 4 vCPUs (Intel Xeon 6975P-C).", "Our DFT code, RPA@r²SCAN dielectric matrix at one q-point with its ground state (12 atoms, 4 k-points, 630 empty bands, 150 eV screening cutoff): 13 s on 16 vCPUs (Intel Xeon).", "Our DFT code, DD-RSH-CAM single point (12 atoms, 4×4×4 k-mesh): 15 s on 16 vCPUs (AMD EPYC).", "Our DFT code, DD-RSH-CAM's screened stand-in single point with band energies (12 atoms, 4×4×4 k-mesh, bands at 1 k-point): 33 s on 16 vCPUs (AMD EPYC).", "Our DFT code, r²SCAN single point (12 atoms, 4×4×4 k-mesh): 4 s on 4 vCPUs (AMD EPYC 9R45).", "Our DFT code, HSE06 single point with band energies (12 atoms, 4×4×4 k-mesh, bands at 1 k-point): 28 s on 16 vCPUs (AMD EPYC).", "Our DFT code, r²SCAN single point with band energies (12 atoms, 5×5×5 k-mesh, bands at 4 k-points): 8 s on 4 vCPUs (AMD EPYC).", "Our DFT code, r²SCAN DFPT Γ-point phonons, permittivity and Born charges with their ground state (12 atoms, 5×5×5 k-mesh, further k-points of its own for the field's response): 1.8 min on 4 vCPUs (Intel Xeon Platinum 8488C).", "pydefect, finite-size charge corrections, 30 runs: 2 to 3 s each on 4 vCPUs, summing to 70 s.", "Its runs, timed or not, include those on the perfect crystal, and the semilocal search for the defect's structures."]}}